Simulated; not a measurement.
{"formula": "Bi2Se3", "space_group": "R-3m", "property": "relaxed structure and ground state", "method": {"name": "r²SCAN+D4", "program": "dft", "in_general": "The crystal is relaxed with density functional theory in a plane-wave PAW code, using r²SCAN+D4, with spin. That is r²SCAN, a meta-GGA functional, with the D4 correction for dispersion forces. DFT starts from a learned potential's guess (PET-MAD or PET-OMat) where that lies near the starting structure, and from the starting structure too where the guess goes far. A few collinear magnetic orders are tried wherever a moment survives, and the relaxation keeps the starting symmetry unless such an order lowers it. All this is at 0 K, for perfectly ordered crystals, without zero-point energy, spin–orbit coupling or a Hubbard U. D4 adds an attraction between pairs of atoms, whose strength goes by their elements, their numbers of neighbours and their estimated charges, and a term for triples. For many elements the pairs' strength can change abruptly with the number of neighbours, which put steps of up to 40 meV per atom in the energies of their measured crystals as we scaled the cells. Such steps turned up with Be, Na, Mg, K, Ca, Cr, Mn, Fe, Co, Ni, Rb, Sr, Tc, Ru, Pd, In, Sn, Cs, Ba, Eu, Re, Os, Tl and Pb, though seldom with some of them. Smaller ones, of up to about 7 meV per atom, also turned up with some of the other elements, most often Mo and W.", "caveats": ["Spin–orbit coupling, which is left out, may narrow or close this gap. In our tests on 266 insulators with bismuth, pooled over methods from PBE and r²SCAN to hybrids and G₀W₀, it took 0.45 eV off the gap in the median, and up to 1.7."]}, "values": {"volume_Å3_per_atom": 29.37, "density_g_per_cm3": 7.41, "formation_energy_eV_per_atom": -0.439, "band_gap_eV": 0.7, "least_direct_gap_eV": 0.7, "magnetic_order": "none"}, "structure": {"cell": {"a": 4.148, "c": 29.557}, "sites": [["Bi", "6c", 0, 0, 0.3988], ["Se", "3a", 0, 0, 0], ["Se", "6c", 0, 0, 0.2154]], "relaxed_in": "r²SCAN+D4", "starting_structure": "a measured one from the Crystallography Open Database", "before_relaxation": {"space_group": "R-3m", "cell": {"a": 4.143, "c": 28.636}, "sites": [["Bi", "6c", 0, 0, 0.4008], ["Se", "3a", 0, 0, 0], ["Se", "6c", 0, 0, 0.2117]]}}, "measured": ["Measured at an unlisted temperature: a = 4.143 Å and c = 28.636 Å (Nakajima, Journal of Physics and Chemistry of Solids, 1963; COD 9011965). The relaxed volume is 3.5% larger. In the measured cell, the relaxed fractional coordinates put every atom within 0.11 Å of its measured place."], "notes_on_the_results": {"notes": ["Relaxed Bi₂Se₃: space group R-3m, 5 atoms in the primitive cell, 29.37 Å³ per atom, 7.41 g/cm³", "Neighbours: Bi has 6 Se (3 at 2.85 and 3 at 3.08 Å) [BiSe₆ octahedron, angles 85 to 93°]. Se1 has 6 Bi at 3.08 Å. Se2 has 3 Bi at 2.85 Å.", "The strongest bonds, judged by their lengths, form layers, and the shortest contact between those is Se–Se at 3.75 Å.", "Formation energy: −0.439 eV per atom, from rhombohedral Bi (space group R-3m) and trigonal Se (space group P3_121).", "Magnetism: no moments survive from a start with parallel spins.", "Band gap (r²SCAN+D4): 0.70 eV, direct, at Γ. Spin–orbit coupling, which is left out, may narrow or close this gap. In our tests on 266 insulators with bismuth, pooled over methods from PBE and r²SCAN to hybrids and G₀W₀, it took 0.45 eV off the gap in the median, and up to 1.7."]}, "run_times": {"this_calculation": ["r²SCAN+D4 single point (5 atoms, 100 k-points, spin-polarised): 10 s on 4 vCPUs (Intel Xeon).", "r²SCAN+D4 relaxation, 2 runs (5 atoms, 7 steps): 49 s (121 k-points) and 1.7 min (338 k-points) on 4 vCPUs (Intel Xeon).", "r²SCAN+D4 single point with band energies, 2 runs (5 atoms, 200 k-points): 9 s (bands at 7 k-points) and 17 s (bands at 104 k-points) on 4 vCPUs (Intel Xeon).", "Together these used 12 vCPU-minutes."]}}